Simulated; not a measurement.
{"formula": "C7H4FO5PZn2", "space_group": "P2_1/c", "property": "band gap", "method": {"name": "HSE06, without phonons or spin–orbit coupling, but for the values that name the coupling", "program": "dft", "known_error": "In our tests on crystals other than halides to which it gave 4 to 6 eV, HSE06 missed 14 measured band gaps by 0.4 eV on average, nearly always too narrow, and 28 edges of absorption by as much, either way."}, "notes": ["Coordinates of k are in the reciprocal axes of the conventional cell."], "values": {"band_gap_eV": 4.67, "gap_type": "direct", "valence_top_at": "zone-boundary point k = (0.5, 0, 0)", "conduction_bottom_at": "zone-boundary point k = (0.5, 0, 0)", "least_direct_gap_eV": 4.67, "band_gap_with_spin_orbit_eV": 4.67}, "structure": {"cell": {"a": 5.722, "b": 19.271, "c": 8.257, "beta": 100.92}, "sites": [["Zn", "4e", 0.1539, 0.0051, 0.3616], ["Zn", "4e", 0.2447, 0.0281, 0.9607], ["H", "4e", 0.0731, 0.1405, 0.4247], ["H", "4e", 0.1971, 0.2374, 0.9157], ["H", "4e", 0.3736, 0.1949, 0.1639], ["H", "4e", 0.499, 0.6815, 0.8402], ["C", "4e", 0.0168, 0.2473, 0.3622], ["C", "4e", 0.0674, 0.6287, 0.7121], ["C", "4e", 0.0538, 0.6786, 0.1342], ["C", "4e", 0.1437, 0.7024, 0.7114], ["C", "4e", 0.2853, 0.6594, 0.2062], ["C", "4e", 0.3761, 0.7213, 0.7838], ["C", "4e", 0.4457, 0.7098, 0.2815], ["P", "4e", 0.3838, 0.5715, 0.1947], ["O", "4e", 0.1496, 0.1145, 0.8444], ["O", "4e", 0.173, 0.5293, 0.0997], ["O", "4e", 0.2242, 0.5844, 0.7699], ["O", "4e", 0.4069, 0.0721, 0.3929], ["O", "4e", 0.4539, 0.5406, 0.371], ["F", "4e", 0.0275, 0.0411, 0.1222]], "relaxed_in": "r²SCAN+rVV10", "starting_structure": "a measured one from the Crystallography Open Database"}, "ground_state": {"method": "r²SCAN+rVV10", "program": "dft", "energy_above_hull_meV_per_atom": 172, "band_gap_eV": 3.91, "magnetic_order": "none"}, "notes_on_the_results": {"notes": ["Spin–orbit coupling doesn't change the gap in r²SCAN on this structure, and so is taken not to change HSE06's."]}, "run_times": {"this_property": ["HSE06 single point with band energies (80 atoms, 8 k-points, bands at 4 k-points): 44 s on 32 vCPUs (AMD EPYC).", "r²SCAN single point, 2 runs (80 atoms): 13 s (12 k-points) and 25 s (56 k-points) on 16 vCPUs (AMD EPYC).", "r²SCAN single point with band energies, 2 runs (80 atoms, 12 k-points): 17 s (bands at 5 k-points) and 30 s (bands at 42 k-points) on 16 vCPUs.", "r²SCAN+SOC single point with band energies (80 atoms, 12 k-points, with a search for the band edges over many further k-points): 54 s on 16 vCPUs (AMD EPYC).", "Together these used 61 vCPU-minutes.", "Of these, the runs added for a study of the band edges with spin–orbit coupling (methods run: r²SCAN, r²SCAN+SOC) used 37 vCPU-minutes.", "A calculation may also rest on runs that weren't added for it."]}}